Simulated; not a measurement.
{"formula": "Ca(BF4)2", "space_group": "C2/c", "property": "orbital make-up of the electronic states", "method": {"name": "r²SCAN, with Löwdin's projections of the states", "program": "our DFT code", "known_error": "In our tests on 61 crystals, our DFT code and VASP agreed within 0.05 eV on a centre and 1 point on a share nine times in ten, but another choice of orbitals often changes a share by 10 to 60% of itself, and typically moves a centre by 0.1 eV, or by 0.3 for an early metal's d and 0.7 for a metal's p."}, "notes": ["Our DFT code projects the states on free atoms' orbitals, made orthogonal by Löwdin's method, and our own script averages over energy, so counts and shares are approximate.", "A shell's centre is the mean energy of the middle 80% of its filled states, over all its element's atoms, and its marks are the means around their 10% and 90% points. Its count includes its share of the bonds, so a formally empty shell has one too.", "What a shell has below the lowest energy that is counted, as in the 2s bands of N, O and F, is left out, so its count can be short.", "Energies are from the valence-band top, and states are counted down to −12 eV. A shell may have gaps between its marks, so its centre is a mean and needn't be a level. Weight in a distant band can pull a mark far out, and the centre too.", "The shares of the highest filled and the lowest empty state are means over any states that are degenerate with them. Those within 0.3 eV can differ, since a flatter band nearby can outweigh that state.", "The empty d shell of Ca is projected on for the shares, and not for the counts.", "The d shell of Ca is wide enough to take in part of the neighbours' states, so its weight in the filled states can be too high.", "The remaining notes are on the crystal's structure and ground state.", "The gap of a halide in r²SCAN is typically 25 to 35% too narrow, by our tests."], "caution": "Some of these results are doubtful; see the notes after them.", "values": {"filled_shells": {"B 2p": {"electrons_per_atom": 0.8, "centre_eV": -4.05, "lower_mark_eV": -4.3, "upper_mark_eV": -3.3}, "F 2p": {"electrons_per_atom": 5.6, "centre_eV": -1.79, "lower_mark_eV": -4.7, "upper_mark_eV": -0.2}}, "shares_within_0.3_eV_of_the_valence_band_top_percent": {"F 2p": 99}, "shares_within_0.3_eV_of_the_conduction_band_bottom_percent": {"Ca 3d": 3, "B 2p": 2, "F 2p": 1, "the rest": 93}, "shares_of_the_highest_filled_state_percent": {"F 2p": 100}, "shares_of_the_lowest_empty_state_percent": {"Ca 3d": 2, "B 2p": 1, "F 2p": 1, "the rest": 97}}, "structure": {"cell": {"a": 11.176, "b": 7.269, "c": 10.229, "beta": 125.52}, "sites": [["Ca", "4e", 0, 0.144, 0.25], ["B", "8f", 0.1959, 0.0769, 0.6029], ["F", "8f", 0.1171, 0.2389, 0.5256], ["F", "8f", 0.145, 0.003, 0.1864], ["F", "8f", 0.1712, 0.0408, 0.981], ["F", "8f", 0.1545, 0.3829, 0.2894]], "relaxed_in": "r²SCAN", "starting_structure": "a calculated one from the Alexandria database"}, "ground_state": {"method": "r²SCAN", "program": "our DFT code", "energy_above_hull_meV_per_atom": 34, "magnetic_order": "none"}, "notes_on_the_results": {"notes": ["The rest of the states lies in shells that aren't named, such as most elements' outer s, or in no orbital, as between the atoms. At the conduction-band bottom it is so large that the named shells are a poor description. Most metals' empty p shells aren't projected on, so their neighbours' counts and shares take in part of that weight.", "The remaining notes are on the crystal's structure and ground state.", "The crystal's relaxation moved far from the starting structure.", "The crystal lies 34 meV per atom above another structure of this formula, in space group Pbca."]}, "run_times": {"this_property": ["Our DFT code, r²SCAN single point with density of states, 2 runs (22 atoms, 5×5×5 k-mesh, 10×10×10 k-mesh for the density of states): 48 to 56 s each on 16 vCPUs (AMD EPYC).", "Of these, the runs added for the analysis of the shells (methods run: r²SCAN) used 15 vCPU-minutes.", "Of these, the runs added for the analysis of the band edges (methods run: r²SCAN) used 13 vCPU-minutes.", "A calculation may also rest on runs that weren't added for it."]}}